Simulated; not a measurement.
{"formula": "Ag2NiF8", "space_group": "P2_1/c", "property": "electric field gradients and quadrupole couplings", "method": {"name": "r²SCAN+U (U = 2.4 eV on Ni)", "program": "our DFT code", "known_error": "In our tests on 74 crystals, none a known magnet or with a U, 83 quadrupole couplings lay typically 10% from the measured ones, but small ones can be far off, and in four salts with nearly degenerate d orbitals Fe's Mössbauer splittings were mostly 1.6 to 3 times too large."}, "notes": ["The gradients are for atoms at rest. Vzz is the tensor's principal value of largest size. A coupling is the size of eQVzz/h, for the isotope's tabulated quadrupole moment Q (Stone, IAEA, INDC(NDS)-0833, 2021). A site's number counts its element's sites in the structure's order.", "The gradient at Ni is less sure than the known error says. In our repeats of gradients over 0.3 × 10²¹ V/m² that passed our other checks, our DFT code's and VASP's sizes differed by over a quarter at 17 of 48 sites of Ni and 12 of 44 of Ir, against 4% of all others.", "The gradients are those of the magnetic state, whose order, uneven filling of the orbitals or slight distortion can give a site a gradient or an asymmetry that the structure's symmetry forbids. Where it makes a site's atoms differ, the largest is given. An NQR line leaves out the hyperfine field of that order, which would split it.", "The remaining notes are on the crystal's structure and ground state.", "In our tests on five chlorides and bromides, the gap in r²SCAN with a U was up to 1.5 eV too narrow. We have tested no fluoride, whose gap may be several eV too narrow.", "r²SCAN+U can choose the wrong magnetic order, or give one to a crystal that really has none."], "structure": {"cell": {"a": 5.448, "b": 5.162, "c": 10.871, "beta": 108.79}, "sites": [["Ag", "4e", 0.3591, 0.2249, 0.3259], ["Ni", "2a", 0, 0, 0], ["F", "4e", 0.0551, 0.1387, 0.1788], ["F", "4e", 0.1555, 0.1986, 0.4436], ["F", "4e", 0.3332, 0.6902, 0.5295], ["F", "4e", 0.4396, 0.7341, 0.2886]], "relaxed_in": "r²SCAN+U (U = 2.4 eV on Ni)", "starting_structure": "a guess, made by putting other elements into another crystal's structure, and relaxing or resizing it with learned potentials"}, "values": {"sites": {"Ag": {"Vzz_1e21_V_per_m2": -23.4, "asymmetry": 0.08}, "Ni": {"Vzz_1e21_V_per_m2": -3.1, "asymmetry": 0.23, "Vzz_axis": "towards a neighbouring F", "isotope": "61Ni", "quadrupole_coupling_size_MHz": 12.1, "highest_NQR_line_MHz": 6.13}, "F1": {"Vzz_1e21_V_per_m2": 20.5, "asymmetry": 0.28}, "F2": {"Vzz_1e21_V_per_m2": 19.1, "asymmetry": 0.45}, "F3": {"Vzz_1e21_V_per_m2": 21.4, "asymmetry": 0.27}, "F4": {"Vzz_1e21_V_per_m2": 23.7, "asymmetry": 0.18}}}, "ground_state": {"method": "r²SCAN+U", "program": "our DFT code", "energy_above_hull_meV_per_atom": 0, "magnetic_order": "antiferromagnetic"}, "notes_on_the_results": {"notes": ["By Löwdin's projections, Ni's d orbitals hold 8.13 electrons, and dxy + dx²−y² − (dxz + dyz)/2 − dz² is −0.03, with z along the axis of Vzz. These counts move charge from anions to cations, so they compare only between sites with like neighbours, and to about 0.03 electron. A positive imbalance makes Vzz more positive, but uneven p orbitals, which aren't counted, often outweigh it."]}, "run_times": {"this_property": ["Our DFT code, r²SCAN+U single point with electric field gradients (22 atoms, 140 k-points, spin-polarised): 61 s on 16 vCPUs (AMD EPYC).", "Our DFT code, r²SCAN+U single point (22 atoms, 140 k-points, spin-polarised): 69 s on 16 vCPUs (AMD EPYC).", "Together these used 35 vCPU-minutes."]}}